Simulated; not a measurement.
{"formula": "NaGdTiO4", "space_group": "Pbcm", "property": "refractive index and optical absorption", "method": {"name": "r²SCAN by independent particles, moved to HSE06's gap, without excitons, local fields, phonons or spin–orbit coupling", "program": "dft", "known_error": "We have no test on magnets, and in our tests on 54 other crystals with direct gaps over 1.2 eV, it missed the refractive index measured below the gap by 3% on average."}, "notes": ["In a magnet one shift for all transitions is crude, and those within an ion's own shell, which colour many such crystals, are missing. r²SCAN misplaces the f levels of Gd, so the transitions from or to them are unreliable.", "The onsets share the error of HSE06's gap. In our tests on 35 oxides of early transition metals to which it gave over 4 eV, HSE06's gap was always wider than the measured one, mostly an edge of absorption, by 1.0 eV on average.", "The remaining notes are on the crystal's structure and ground state.", "In a wide-gap oxide of Ti, V, Nb, Ta, Mo or W, the gap in r²SCAN is typically 0 to 15% below the measured edge of absorption, by our tests.", "r²SCAN can choose the wrong magnetic order, or give one to a crystal that really has none."], "values": {"refractive_index_at_long_wavelengths": 2.0, "electronic_permittivity": 3.99, "refractive_index_at_589_nm": 2.04, "refractive_index_at_589_nm_by_polarisation": {"along a": 2.08, "along b": 2.04, "along c": 2.01}, "birefringence_at_long_wavelengths": 0.073, "birefringence_at_589_nm": 0.071, "abbe_number": 32, "onset_of_direct_absorption_at_1_per_μm_eV": 4.3, "onset_above_band_gap_eV": 0.08, "onset_of_direct_absorption_at_10_per_μm_eV": 5.62, "direct_absorption_at_589_nm_per_μm": 0, "efficiency_of_an_ideal_solar_cell_0.5_μm_thick_by_direct_absorption_percent": 0.0}, "structure": {"cell": {"a": 12.571, "b": 5.353, "c": 5.252}, "sites": [["Na", "4d", 0.0854, 0.0016, 0.25], ["Gd", "4d", 0.3929, 0.0203, 0.25], ["Ti", "4d", 0.2329, 0.5073, 0.25], ["O", "4c", 0.2564, 0.25, 0], ["O", "4c", 0.7181, 0.25, 0], ["O", "4d", 0.0951, 0.5399, 0.25], ["O", "4d", 0.4334, 0.4417, 0.25]], "relaxed_in": "r²SCAN", "starting_structure": "a calculated one from the Materials Project"}, "ground_state": {"method": "r²SCAN", "program": "dft", "energy_above_hull_meV_per_atom": 13, "magnetic_order": "antiferromagnetic"}, "notes_on_the_results": {"notes": ["Every transition is moved up by 1.22 eV, which makes the least direct gap 4.23 eV, as in HSE06. That is also its band gap.", "The transition across r²SCAN's least direct gap, at Γ, is weak: its Kane energy 2|p|²/m is 0.12 eV, as a mean over polarisations (0.00 along a, 0.00 along b and 0.35 along c). Several states lie at each end, and the Kane energy is summed over those at one end. The first transition at that point whose mean Kane energy is 1 eV or more lies 0.39 eV higher.", "Some polarisation reaches 1 per μm at 4.25 eV, and at 5.51 eV all of them do, a spread of 1.26 eV. By axis, it is first reached at 5.51 eV along a, 4.33 eV along b and 4.25 eV along c.", "Up to 11 eV, the mean ε₂, smoothed, has peaks of 5.1 at 8.3 eV and 5.6 at 9.8 eV."]}, "run_times": {"this_property": ["HSE06 single point with band energies (28 atoms, 18 k-points, bands at 6 k-points, spin-polarised): 79 s on 16 vCPUs (AMD EPYC).", "r²SCAN single point with independent-particle optics, 2 runs (28 atoms, 100 k-points, spin-polarised): 88 s (1 k-point for the optics, 111 empty bands) and 21 min (147 empty bands) on 16 vCPUs (AMD EPYC).", "Together these used 6.3 vCPU-hours."]}}